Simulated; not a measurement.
{"formula": "Cs2KBr3", "space_group": "P-3m1", "property": "electric field gradients and quadrupole couplings", "method": {"name": "r²SCAN+rVV10", "program": "dft", "known_error": "In our tests on 74 crystals, 83 quadrupole couplings of various elements lay typically 10% from the measured ones, and within 25% four times in five, though small ones can be far off."}, "notes": ["The gradients are for atoms at rest. Vzz is the tensor's principal value of largest size. A coupling is the size of eQVzz/h, for the isotope's tabulated quadrupole moment Q (Stone, IAEA, INDC(NDS)-0833, 2021). A site's number counts its element's sites in the structure's order.", "The remaining notes are on the crystal's structure and ground state.", "The gap of a halide in r²SCAN+rVV10 is typically 25 to 35% too narrow, by our tests."], "values": {"sites": {"Cs": {"Vzz_1e21_V_per_m2": -3.2, "asymmetry": 0.0, "isotope": "133Cs", "quadrupole_coupling_size_MHz": 0.266, "highest_NQR_line_MHz": 0.057}, "K": {"Vzz_1e21_V_per_m2": 0.79, "asymmetry": 0.0, "isotope": "39K", "quadrupole_coupling_size_MHz": 1.15, "highest_NQR_line_MHz": 0.575}, "Br1": {"Vzz_1e21_V_per_m2": 1.08, "asymmetry": 0.0, "Vzz_axis": "along c", "isotope": "79Br", "quadrupole_coupling_size_MHz": 8.06, "highest_NQR_line_MHz": 4.03}, "Br2": {"Vzz_1e21_V_per_m2": -0.7, "asymmetry": 0.0, "Vzz_axis": "along c", "isotope": "79Br", "quadrupole_coupling_size_MHz": 5.25, "highest_NQR_line_MHz": 2.63}}}, "structure": {"cell": {"a": 4.906, "c": 12.289}, "sites": [["Cs", "2d", "1/3", "2/3", 0.3213], ["K", "1a", 0, 0, 0], ["Br", "1b", 0, 0, 0.5], ["Br", "2d", "1/3", "2/3", 0.8578]], "relaxed_in": "r²SCAN+rVV10", "starting_structure": "a calculated one from the Open Quantum Materials Database"}, "ground_state": {"method": "r²SCAN+rVV10", "program": "dft", "energy_above_hull_meV_per_atom": 37, "magnetic_order": "none"}, "notes_on_the_results": {"notes": ["By Löwdin's projections, Br1's p orbital along the axis of Vzz holds 1.80 electrons, and the two across it 1.82 each on average; Br2's p orbital along the axis of Vzz holds 1.87 electrons, and the two across it 1.87 each on average. These counts move charge from anions to cations, so they compare only between sites with like neighbours, and to about 0.03 electron. In our tests an imbalance of under 0.2 electron followed the gradient poorly."]}, "run_times": {"this_property": ["r²SCAN+rVV10 single point with electric field gradients (6 atoms, 144 k-points): 12 s on 4 vCPUs (Intel Xeon).", "r²SCAN+rVV10 single point (6 atoms, 144 k-points): 16 s on 4 vCPUs (Intel Xeon).", "Together these used 1.9 vCPU-minutes."]}}